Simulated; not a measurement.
{"formula": "AcIClF", "space_group": "R3m", "property": "refractive index and optical absorption", "method": {"name": "r²SCAN+rVV10 by independent particles, moved to HSE06's gap, without excitons, local fields, phonons or spin–orbit coupling", "program": "dft", "known_error": "In our tests on 54 crystals with direct gaps over 1.2 eV, it missed the refractive index measured below the gap by 3% on average, while Abbe numbers were about a quarter too high, and absorption near the edge was often only half the measured."}, "notes": ["Local fields would lower the index and the absorption most for light polarised perpendicular to its layers. In our tests on four layered semiconductors, that index less the one within the layers was 0.2 to 0.6 too high, so a large birefringence may be half the real one, and a small one many times too small or of the wrong sign. If p, d or f levels of I form a band edge, spin–orbit coupling mixes them, which can shrink the spread between polarisations.", "The onsets rest on HSE06's gap, which is too narrow in such halides, and leave out excitons, which lower a real edge and so take back part of that error. In our tests on five, that gap lay from 1.5 eV under the measured edge of absorption to 0.3 above it.", "Coordinates of k are in the reciprocal axes of the conventional cell.", "The remaining notes are on the crystal's structure and ground state.", "The gap of a halide in r²SCAN+rVV10 is typically 25 to 35% too narrow, by our tests.", "With spin–orbit coupling a gap in r²SCAN+rVV10 is usually too narrow, so it needn't be nearer the real one than the gap without."], "caution": "Some of these results are doubtful; see the notes after them.", "values": {"refractive_index_at_long_wavelengths": 1.9, "electronic_permittivity": 3.62, "refractive_index_at_589_nm": 1.94, "refractive_index_at_589_nm_by_polarisation": {"across c": 1.94, "along c": 1.96}, "birefringence_at_long_wavelengths": 0.015, "birefringence_at_589_nm": 0.017, "abbe_number": 31, "onset_of_direct_absorption_at_1_per_μm_eV": 4.71, "onset_above_band_gap_eV": 0.04, "onset_of_direct_absorption_at_10_per_μm_eV": 5.67, "direct_absorption_at_589_nm_per_μm": 0, "efficiency_of_an_ideal_solar_cell_0.5_μm_thick_by_direct_absorption_percent": 0.0}, "structure": {"cell": {"a": 4.384, "c": 21.132}, "sites": [["Ac", "3a", 0, 0, 0], ["I", "3a", 0, 0, 0.2238], ["Cl", "3a", 0, 0, 0.4138], ["F", "3a", 0, 0, 0.6668]], "relaxed_in": "r²SCAN+rVV10", "starting_structure": "a calculated one from the Alexandria database"}, "ground_state": {"method": "r²SCAN+rVV10", "program": "dft", "energy_above_hull_meV_per_atom": 21, "magnetic_order": "none"}, "notes_on_the_results": {"notes": ["Every transition is moved up by 0.57 eV, which makes the least direct gap 4.70 eV, as in HSE06. The band gap in HSE06 is 4.68 eV, and without phonons nothing is absorbed between the two.", "The transition across r²SCAN+rVV10's least direct gap, at the zone-boundary point k = (0, 0, 1.5), is allowed: its Kane energy 2|p|²/m is 2.84 eV, as a mean over polarisations (4.3 across c and 0.00 along c). That is summed over the 2 transitions within about 0.03 eV of the lowest.", "Some polarisation reaches 1 per μm at 4.70 eV, and at 5.44 eV all of them do, a spread of 0.74 eV. By axis, it is first reached at 4.70 eV across c and 5.44 eV along c.", "Up to 12 eV, the mean ε₂, smoothed by 0.1 eV, has peaks of 6.8 at 8.2 eV and 3.5 at 10.3 eV.", "Spin–orbit coupling, which is left out, narrows the least direct gap by 0.36 eV, and may move the onsets by as much."]}, "run_times": {"this_property": ["HSE06 single point with band energies (4 atoms, 49 k-points, bands at 3 k-points): 8 s on 16 vCPUs (AMD EPYC).", "r²SCAN+rVV10 single point with independent-particle optics, 2 runs (4 atoms, 196 k-points): 17 s (1 k-point for the optics, 23 empty bands) and 4.7 min (34 empty bands, k·p interpolation between the k-points) on 4 vCPUs (AMD EPYC).", "Together these used 22 vCPU-minutes."]}}